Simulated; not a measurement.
{"series": "TiCpCl3* → TiCpCl2* + Cl* (Cp is cyclopentadienyl, C5H5) on γ-TiAl(110)", "what_changes": "the layer that covers the face", "about": "These values are gathered from the members' own records, and the series may have further members that aren't given here. A pair of members is compared in the methods that have both. The methods disagree on it if two put it in opposite orders, each by more than any stated margin, and it's otherwise too close to tell if one is within that margin. Signs are counted likewise. A percentage is null where the mean size is within the margin. Agreement between methods doesn't show that they're right.", "quantities": [{"quantity": "the top above the free molecule, in eV", "methods_and_checks": ["Plane-wave PAW DFT. rev-vdW-DF2 made the structures and vibrations, from starts that learned potentials proposed, and r²SCAN+rVV10, optB88-vdW and RPBE are single points on those structures. optB88-vdW is close kin to rev-vdW-DF2, so their agreement shows little. RPBE has no dispersion, so it binds large fragments too weakly, to the slab and to each other. A star marks what is adsorbed. Energies are electronic, with no zero-point energy unless they say so. PET-MAD ran with D3 dispersion. A covered cell keeps its whole layer, and no barrier to getting through that is counted. Against 15 barriers of small molecules on Ru, Rh, Ir and NiAl, derived from measurements (three are those of functionals that match molecular beams, one of them RPBE), the mean absolute error was 0.41 eV (46% of the mean size) in rev-vdW-DF2, 0.50 (55%) in r²SCAN+rVV10, 0.35 (39%) in optB88-vdW and 0.16 (18%) in RPBE. On average rev-vdW-DF2 put the 7 from the gas 0.56 eV (77%) too low, the 5 splittings on the surface 0.29 eV (31%) too low and the 3 recombinations 0.28 eV (22%) too high. In rev-vdW-DF2, 29 differences between them of over 0.2 eV (0.87 on average) were 58% off, and 86% had the right sign. So rev-vdW-DF2 missed our pass mark (0.2 eV and 25%, with differences under 50% off and 85% right in sign). RPBE met it. Trends between faces are barely tested. No measured case had a halogen, a precursor or a large ligand, or was on Mo or a silicide. That check is of clean faces. Among spectators only two values were checked, water's binding among O on Ru and CO's barrier to burning among O on Rh (with 0.44 of a layer, against the measured 0.5), and the mean absolute error was 0.18 eV (20% of the mean size) in rev-vdW-DF2, 0.33 (37%) in r²SCAN+rVV10, 0.18 (21%) in optB88-vdW and 0.27 (30%) in RPBE. These are too few for a pass."], "members": [{"member": "none", "note": "On the lowest proposed path DFT couldn't converge this step's saddle, so the barrier is only an estimate, which may be too high or too low.", "rev-vdW-DF2": -0.76, "optB88-vdW": -0.91, "RPBE": 0.15}, {"member": "CH3CH(CH2)CH3*, 5 in the cell, or 3.7 a nm² (CH3CH(CH2)CH3 is isobutyl, C4H9)", "note": "Its own record lists doubts. ", "optB88-vdW": 0.02, "RPBE": 2.32}, {"member": "C2H5*, 8 in the cell, or 5.8 a nm²", "note": "Its own record lists doubts. ", "optB88-vdW": 0.95, "RPBE": 2.45}, {"member": "H*, 9 in the cell, or 6.6 a nm²", "note": "Its own record lists doubts. ", "rev-vdW-DF2": -1.65, "r²SCAN+rVV10": -1.78, "optB88-vdW": -1.81, "RPBE": -0.52}, {"member": "CH3*, 10 in the cell, or 7.3 a nm²", "note": "Its own record lists doubts.", "rev-vdW-DF2": 0.22, "optB88-vdW": 0.02, "RPBE": 2.2}, {"member": "Al*, 24 in the cell, or 17.5 a nm²", "note": "Its own record lists doubts.", "rev-vdW-DF2": -1.17, "r²SCAN+rVV10": -1.23, "optB88-vdW": -1.26}, {"member": "Ti*, 26 in the cell, or 19.0 a nm²", "note": "Its own record lists doubts. ", "r²SCAN+rVV10": -6.26, "optB88-vdW": -5.74, "RPBE": -3.93}]}]}